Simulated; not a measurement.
{"formula": "C15H12ClN5O", "space_group": "P2_1", "property": "Bader charges", "method": {"name": "r²SCAN+rVV10, with Bader's analysis of the density", "program": "our DFT code", "known_error": "In our tests on over 100 crystals, our DFT code's and VASP's mean charges of an element differed by 0.01 e in the median, and by about 0.3 e at most, in perchlorates, where our DFT code's match a calculation with all the electrons."}, "notes": ["Sites are numbered by element in the order of the structure's list, and are given only where an element's atoms differ by 0.05 e or more.", "A Bader charge is not an oxidation state: in a salt it's usually smaller, and in an alloy it also counts how the atoms share the space.", "Our own script averages the atoms' charges, and gives any maximum of the density on a bond between two like atoms of a non-metal or metalloid to those atoms.", "The remaining notes are on the crystal's structure and ground state.", "In a crystal of molecules, the gap in r²SCAN+rVV10 was typically 35 to 45% narrower than by G₀W₀ in our tests."], "values": {"mean_charges_e": {"C": 0.22, "H": 0.12, "O": -1.25, "N": -0.66, "Cl": -0.25}, "charges_of_unlike_sites_e": {"C1": -0.03, "C2": 1.53, "C3": -0.03, "C4": -0.02, "C5": 0.34, "C6": 0.03, "C7": 0.01, "C8": 0.67, "C9": 0.4, "C10": 0.04, "C11": -0.03, "C12": 0.01, "C13": -0.02, "C14": 0.43, "C15": -0.04, "H1": 0.06, "H2": 0.08, "H3": 0.05, "H4": 0.15, "H5": 0.07, "H6": 0.12, "H7": 0.08, "H8": 0.11, "H9": 0.1, "H10": 0.51, "H11": 0.06, "H12": 0.09, "N1": -0.89, "N2": -0.1, "N3": -0.78, "N4": -0.9, "N5": -0.61}, "mean_basin_volumes_Å3": {"C": 10.0, "H": 6.1, "O": 16.4, "N": 13.2, "Cl": 29.9}}, "structure": {"cell": {"a": 4.598, "b": 11.402, "c": 13.06, "beta": 95.18}, "sites": [["C", "2a", 0.0115, 0, 0.4704], ["C", "2a", 0.0019, 0.8729, 0.8362], ["C", "2a", 0.0301, 0.631, 0.6742], ["C", "2a", 0.0903, 0.0312, 0.3744], ["C", "2a", 0.1371, 0.3188, 0.0735], ["C", "2a", 0.1869, 0.5676, 0.4792], ["C", "2a", 0.2261, 0.7, 0.626], ["C", "2a", 0.2728, 0.5299, 0.3797], ["C", "2a", 0.2744, 0.7843, 0.0648], ["C", "2a", 0.3016, 0.668, 0.5293], ["C", "2a", 0.2741, 0.2866, 0.7829], ["C", "2a", 0.349, 0.8925, 0.1095], ["C", "2a", 0.3501, 0.1797, 0.8273], ["C", "2a", 0.4201, 0.6797, 0.0947], ["C", "2a", 0.4216, 0.391, 0.8144], ["H", "2a", 0.0254, 0.1542, 0.2494], ["H", "2a", 0.0982, 0.9213, 0.5083], ["H", "2a", 0.0945, 0.2913, 0.7232], ["H", "2a", 0.2229, 0.3894, 0.0282], ["H", "2a", 0.2428, 0.977, 0.3368], ["H", "2a", 0.238, 0.9731, 0.0851], ["H", "2a", 0.2355, 0.0996, 0.8043], ["H", "2a", 0.3208, 0.263, 0.1003], ["H", "2a", 0.3163, 0.7788, 0.6627], ["H", "2a", 0.4072, 0.4278, 0.2218], ["H", "2a", 0.3498, 0.4728, 0.7783], ["H", "2a", 0.493, 0.5501, 0.3594], ["O", "2a", 0.2656, 0.8675, 0.8291], ["N", "2a", 0.0708, 0.7499, 0.9889], ["N", "2a", 0.0922, 0.6334, 0.9721], ["N", "2a", 0.0894, 0.4708, 0.3203], ["N", "2a", 0.189, 0.4267, 0.2333], ["N", "2a", 0.2987, 0.5902, 0.0351], ["Cl", "2a", 0.4637, 0.2586, 0.5317]], "relaxed_in": "r²SCAN+rVV10", "starting_structure": "a measured one from the Crystallography Open Database"}, "ground_state": {"method": "r²SCAN+rVV10", "program": "our DFT code", "energy_above_hull_meV_per_atom": 305, "magnetic_order": "none"}, "notes_on_the_results": {"notes": ["The remaining notes are on the crystal's structure and ground state.", "Its volume ends 6% smaller than in the measured structure from which it began. The calculation leaves out thermal and zero-point expansion."]}, "run_times": {"this_property": ["Our DFT code, r²SCAN+rVV10 single point with Bader charges (68 atoms, 56 k-points): 46 s on 16 vCPUs (AMD EPYC)."]}}